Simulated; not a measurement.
{"formula": "ScMgAg4", "space_group": "C2/m", "property": "Bader charges", "method": {"name": "r²SCAN, with Bader's analysis of the density", "program": "our DFT code", "known_error": "In our tests on over 100 crystals, our DFT code's and VASP's mean charges of an element differed by 0.01 e in the median, and by about 0.3 e at most, in perchlorates, where our DFT code's match a calculation with all the electrons."}, "notes": ["Sites are numbered by element in the order of the structure's list, and are given only where an element's atoms differ by 0.05 e or more.", "A Bader charge is not an oxidation state: in a salt it's usually smaller, and in an alloy it also counts how the atoms share the space.", "Our own script averages the atoms' charges, and gives any maximum of the density on a bond between two like atoms of a non-metal or metalloid to those atoms.", "Electrons between the atoms, as in an electride, count as an atom's unless the density has a maximum there."], "structure": {"cell": {"a": 9.594, "b": 3.549, "c": 6.833, "beta": 110.11}, "sites": [["Sc", "2a", 0, 0, 0], ["Mg", "2c", 0, 0, 0.5], ["Ag", "4i", 0.3314, 0, 0.1703], ["Ag", "4i", 0.3363, 0, 0.6629]], "relaxed_in": "r²SCAN", "starting_structure": "a calculated one from the Alexandria database"}, "values": {"mean_charges_e": {"Sc": 1.58, "Mg": 1.57, "Ag": -0.79}, "charges_of_unlike_sites_e": {"Ag1": -0.76, "Ag2": -0.82}, "mean_basin_volumes_Å3": {"Sc": 11.4, "Mg": 6.2, "Ag": 22.9}}, "ground_state": {"method": "r²SCAN", "program": "our DFT code", "energy_above_hull_meV_per_atom": 33, "magnetic_order": "none"}, "run_times": {"this_property": ["Our DFT code, r²SCAN single point with Bader charges (6 atoms, 945 k-points): 65 s on 4 vCPUs (Intel Xeon)."]}}